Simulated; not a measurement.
{"title": "Selective deposition: Hf(NMe₂)₄ [tetrakis(dimethylamido)hafnium] on a layer of the inhibitor APTES [(3-aminopropyl)triethoxysilane] on amorphous SiO₂ with 4.1 OH per nm²", "layer": {"each_molecule_binds_by": "APTES + H* → SiC₇H₁₈NO₂* + C₂H₆O", "molecules_in_the_full_cell": 2, "molecules_per_nm2": 1.4, "note": "The layer is taken as given here, whether or not it would form and last at a process's temperature."}, "notation": "A star marks what is bound to the surface, and an inhibitor's group is written as its formula in square brackets.", "series": [{"series": "Selective deposition: Hf(NMe₂)₄ [tetrakis(dimethylamido)hafnium] on a layer of APTES [(3-aminopropyl)triethoxysilane] on each surface", "what_changes": "the surface"}, {"series": "Selective deposition: each precursor on a layer of APTES [(3-aminopropyl)triethoxysilane] on amorphous SiO₂ with 4.1 OH per nm²", "what_changes": "the precursor"}, {"series": "Selective deposition: Hf(NMe₂)₄ [tetrakis(dimethylamido)hafnium] on a layer of each inhibitor on amorphous SiO₂ with 4.1 OH per nm²", "what_changes": "the inhibitor"}], "method": {"slab": "The slab was cut from a glass that the learned potential PET-MAD-S 1.6 quenched from the melt, and that r²SCAN+rVV10 relaxed to zero stress. Its lower part is held, and the cut bonds there are capped with H or OH. That potential chose which silanols to condense, and annealed the top, and r²SCAN+rVV10 then chose among several forms. Learned potentials proposed the layer's packing. For this record DFT relaxed all but the 34 held atoms of the slab's 157 (Si₃₁C₁₄H₄₆N₂O₆₄), in a periodic cell of 12.05 by 12.04 Å at 91° (1.45 nm²) that is 32.5 Å high. Those atoms and that height are the full layer's.", "dft": "Plane-wave PAW DFT, with a cutoff of 540 eV (around which the plane waves fade out), the Γ point alone, Gaussian smearing of 0.01 eV and a dipole correction. Each gas is one molecule in a box, at the same cutoff. Structures were converged on r²SCAN+rVV10's own forces, to 0.05 eV/Å, or at worst 0.1, unless a doubt says otherwise, by our optimiser, in which a learned potential only chooses the next point. Each energy is then a single point with a search for lower electronic states, magnetic ones included. The values in HSE06-D3(BJ), optB88-vdW, rev-vdW-DF2 and ωB97M-V are such single points on r²SCAN+rVV10's structures, and not those methods' own minima or saddles.", "search": "The structures were proposed by the potential PET-MAD (PET-MAD-S 1.6, learned from r²SCAN without spin), with D3(BJ) added. For binding, the whole precursor was dropped on the layer from up to 32 starts, and the lowest were briefly annealed with the layer. A reaction's own start counts as bound too, unless the potential's way in to it has a hump that would hinder it. A lower start behind such a hump is noted, or listed as a reaction if it binds by over 1.8 eV. Each search's energies count from the lowest, in DFT, of a few forms of the layer alone, among them any lower one that it had itself made. These reactions were searched, unless a note says otherwise: up to three sorts with the face itself, at the roomiest places that the layer leaves, and the likeliest of a few sorts of attack on the inhibitor. For each, the precursor was lowered into the layer from up to 32 starts, held with its bonds half made, and annealed. The lowest structures were climbed to saddles, or scanned along those bonds. Where the top was low, the precursor was also drawn back out by stages, to look for a higher point on its way in. DFT then converged the best path's top and its products, but didn't follow the path between them. A saddle has a negative curvature in DFT along the reacting bonds, and may have soft unstable motions besides. Where none was reached, the top is a structure that springs held, without the springs' energy, which can lie above or below the true saddle. Where the way in has a top too, the values are for the one whose free energy at 500 K is estimated to be higher, and each rate takes whichever is higher by its own method and temperature. A second learned potential also annealed some of the best structures, and its structure is used where DFT found that clearly lower. A lower pose or path, or another reaction altogether, may exist.", "states": "All of these are r²SCAN+rVV10's, unless a key names another method. An atom's number is its place in the cell, and a bonded neighbour is any atom within about 1.3 times the sum of the covalent radii, which at a saddle can be a mere contact. Energies count from the surface before the step, with any arriving gas far away. A slab's gap and edges are those of the whole thin slab at its k-points, surface states and underside included, so they aren't the material's own. The dipole is the whole cell's, and is positive where its positive end is on top. The room above a site is the mean distance to the inhibitors' nearest heavy atom from points 1.5, 3 and 4.5 Å above it, each counted up to 6 Å. Positions are those of the precursor and the atoms that hold it, with the vacuum along +z.", "rates": "Rates are by transition-state theory, from each named method's energies on r²SCAN+rVV10's structures, with a value for each temperature. The spread is the range of the methods' logarithms. rev-vdW-DF2 and optB88-vdW are close kin, so their agreement shows little. Gases are ideal, with their translation, rigid rotation, symmetry number and spin. Calculated vibrations are r²SCAN+rVV10's harmonic ones, of the whole molecule and of the surface's light atoms that it engages. A small imaginary one counts as real, and any under 50 cm⁻¹ is raised to that. Estimated vibrations come from a rule of ours, which turns a gas's rigid motions into soft vibrations and is fitted to calculated ones, so their prefactors are only typical ones. On 919 calculated states, most of them outside that fit, it misses the free energy's thermal part by 12% on average (about 13-fold in a rate at 280 °C), and by far more with bulky ligands, so it's shifted to match a like calculated state where there is one. For a bulky precursor that is bonded or reacting on an insulator's layer, that shift instead comes from fits of ours to how tightly its structure is held, made on about 4,000 calculated states. With each face left out in turn, they miss those states' thermal part by 5% on average (about threefold in a rate at 250 °C). They're less sure in the most crowded states, and at a top that is no saddle. Every site is taken to cover 0.2 nm², to match the calculated one, to ignore its neighbours and to trap each molecule that strikes it while it's empty. Desorption follows from that by detailed balance. “At once” marks a constant over kT/h, about 10¹³ s⁻¹, where this theory fails and no spread is given. A reaction's rate is how fast an unreacted site is converted for good, if that were its only reaction. A product can fall back until its by-product leaves, or until a further step uses it up, which is assumed to take a second. Only the time that a site spends unreacted is counted, so a rate can exceed that step's. The rate includes the wait for a molecule, so it can't exceed the collisions, and methods that all reach that limit may still differ on the barrier. Tunnelling, other conformers and a weakly bound molecule's free gliding are left out, so the spread isn't the whole error. These are single steps on an ideal face, and not rates of growth."}, "known_errors": ["This method's transition states missed our check against measurements: r²SCAN+rVV10 put 18 of 19, mostly of small molecules on silicon and metals, lower against the gas than experiments do, and was off by 0.38 eV on average (76% of their mean size, or 3.7 decades in a rate at 250 °C), and rev-vdW-DF2 by 0.30 eV (59%). A second check judged r²SCAN+rVV10's mean errors by pass marks that we fixed beforehand. Its measurements are mostly of small molecules, and its desorptions mostly of weakly bound ones, near 200 K. The 55 free-energy barriers to desorption from metals were 22% off, mostly too high, which passes, but is no better than guessing one value for all (rev-vdW-DF2 was 30% off, mostly too low, and misses). Without Au and Ag r²SCAN+rVV10's error is 32%, which would miss. The 31 on bare oxides and graphite were 18% off, which passes (rev-vdW-DF2 was 29% off, and misses). The 20 prefactors of desorption were 1.5 decades off, mostly too high, which only just passes, but is no better than guessing one value for all. The 16 free-energy barriers to a first reaction on metals were 26% off, mostly too low, which misses (rev-vdW-DF2 was 26% off, mostly too low, and misses). The 14 free-energy barriers to a layer's decomposition on metals were 51% off, mostly too high, which misses, and is no better than guessing one value for all (rev-vdW-DF2 was 50% off, and misses). The worst was four times too high, in a perfect layer that left its fragments no free site, and 3 more layers gave no value. The 10 chances that a precursor reacts at a collision were 4.2 decades off, too high in 8, which misses, and is no better than guessing one value for all (rev-vdW-DF2 was 4.0 decades off, too high in 8, and misses). About half of those references are our estimates from the dose that saturates a face, whereas the calculation is for its best site. The 12 chances that H₂ or CH₄ reacts at a collision with a metal were 1.6 decades off, too high in 12, which passes (rev-vdW-DF2 was 1.0 decades off, too high in 10, and passes). The 43 full layers' densities were 27% off, which misses. On metals the outcome was right for 42 of 43 molecules that react on heating, and 18 of 27 that leave whole, which misses. Another 5 of its slowest cases hadn't ended. No rate was checked for a precursor of Mo, Ru or Hf, on a native oxide, or for any precursor on a layer.", "The layer is one packing in a small periodic cell, on an ideal slab, and a missing molecule repeats in every cell. A real layer has a range of gaps, and boundaries and dirt, and can spread aside to make room. A co-reactant can also change it, as by hydrolysing a silane's remaining ligands. So these numbers don't say whether a real film grows. No barrier in a layer has been checked against a measurement.", "Forty cases on layers were searched again, from another seed and with twice the effort. In r²SCAN+rVV10, 76 bound states moved by 0.06 eV on average (5% of the binding), and three were lower by 0.2 to 0.9 eV. 126 reactions' tops moved by 0.15 eV (13% of their mean distance from the gas's level): 12 were lower by 0.2 to 1.3 eV, and 14 higher by 0.2 to 1.0. So the fastest rate at 250 °C moved over a hundredfold on 17 of 75 faces. Both searches share their potentials and their rules for sites, and can miss the same path.", "Outside the rates, energies are electronic ones, extrapolated to no smearing, with no zero-point, thermal or entropy terms and no spin–orbit coupling. They hold for this slab and coverage, and the slab's size wasn't varied for this case.", "These are calculated steps on ideal slabs, and no forecast of whether or where a film grows, even where the methods agree. A rule that we built on such steps called 22 of 50 published cases of selective deposition rightly (44%), where always saying “no selectivity” gets 25.", "The SiO₂ slab isn't in its lowest form. The values here count from the slab as it was prepared, unless they say otherwise."], "doubts": ["This is one patch of 1.5 nm² of one glass, whose sites differ from each other and from other patches'. It has strained small rings, and hollows about 5 Å deep."], "on_the_full_layer": {"the_layer_alone": {"room_above_the_roomiest_site_Å": 3.3, "gap_eV": {"r²SCAN+rVV10": 5.14, "HSE06-D3(BJ)": 6.13}, "band_edges_from_the_vacuum_eV": {"r²SCAN+rVV10": {"highest_filled": -6.34, "lowest_empty": -1.2}, "HSE06-D3(BJ)": {"highest_filled": -7.08, "lowest_empty": -0.95}}, "dipole_e_Å": 0.07}, "binding": {"value": {"quantity": "adsorption energy of the whole precursor, which is negative where it binds", "eV": {"r²SCAN+rVV10": -0.75, "HSE06-D3(BJ)": -0.72, "optB88-vdW": -0.97, "rev-vdW-DF2": -0.6, "ωB97M-V": -0.86}, "agreement": "The slab's 5 methods with dispersion agree on the sign, and span 0.37 eV, or 49% of r²SCAN+rVV10's value."}, "held_by": "no bond or hydrogen bond, going by distances", "shortest_distances_Å": {"its Hf to an inhibitor's H": 3.36}, "height_of_its_Hf_above_the_undisturbed_layer's_highest_heavy_atom_Å": 1.5, "bader_charge_of_the_bound_molecule_e": 0.03}, "reactions": [{"sort": "exchange of its NMe₂ with the face's O–H", "equation": "O–H* + Hf(NMe₂)₄ → O–Hf(NMe₂)₃* + HNMe₂"}, {"sort": "an attack at the inhibitor's own N–H", "equation": "[C₇H₁₇NO₂Si]H* + Hf(NMe₂)₄ → [C₇H₁₇NO₂Si]Hf(NMe₂)₃* + HNMe₂", "outcome": "DFT converged a saddle, which in the learned potential leads from the whole precursor to the products.", "doubts": ["Its way in between the inhibitors wasn't followed all the way from the gas, and may have a higher point."], "values": [{"quantity": "energy of the saddle, from the layer and the gas apart", "eV": {"r²SCAN+rVV10": -0.24, "HSE06-D3(BJ)": -0.27, "optB88-vdW": -0.47, "rev-vdW-DF2": -0.17, "ωB97M-V": -0.21}, "agreement": "The slab's 5 methods with dispersion agree on the sign, and span 0.30 eV, or 125% of r²SCAN+rVV10's value."}, {"quantity": "barrier, from the bound precursor to the saddle", "eV": {"r²SCAN+rVV10": 0.51, "HSE06-D3(BJ)": 0.46, "optB88-vdW": 0.5, "rev-vdW-DF2": 0.43, "ωB97M-V": 0.66}, "agreement": "The slab's 5 methods with dispersion span 0.23 eV, or 45% of r²SCAN+rVV10's value."}, {"quantity": "reaction energy with all the products on the surface, from the layer and the gas apart", "eV": {"r²SCAN+rVV10": -1.06, "HSE06-D3(BJ)": -1.05, "optB88-vdW": -1.26, "rev-vdW-DF2": -0.91, "ωB97M-V": -1.17}, "agreement": "The slab's 5 methods with dispersion agree on the sign, and span 0.35 eV, or 33% of r²SCAN+rVV10's value."}, {"quantity": "reaction energy with its last product in the gas, from the layer and the gas apart", "eV": {"r²SCAN+rVV10": -0.24, "HSE06-D3(BJ)": -0.36, "optB88-vdW": -0.45, "rev-vdW-DF2": -0.21, "ωB97M-V": -0.32}, "agreement": "The slab's 5 methods with dispersion agree on the sign, and span 0.24 eV, or 100% of r²SCAN+rVV10's value."}], "states": [{"state": "the reaction's top", "energy_eV": -0.24, "lengths_Å": {"H112–N160": 1.29, "Hf158–N100": 2.29, "N100–H112": 1.3, "Hf158–N160": 2.31}, "height_of_its_Hf_above_the_undisturbed_layer's_highest_heavy_atom_Å": 1.3, "bonded_neighbours_Å": {"N100": "H111 1.02, H112 1.30, C101 1.46, Hf158 2.29", "H112": "N160 1.29, N100 1.30, Hf158 2.28", "Hf158": "N169 2.02, N187 2.04, N178 2.07, N100 2.29, N160 2.31, H112 2.28", "N160": "H112 1.29, C161 1.45, C159 1.45, Hf158 2.31"}, "bader_charges_e": {"N100": -1.26, "H112": 0.48, "Hf158": 2.46, "N160": -1.22}, "gap_eV": {"r²SCAN+rVV10": 2.74, "HSE06-D3(BJ)": 3.58}, "dipole_e_Å": -0.35}, {"state": "the products on the surface", "energy_eV": -1.06, "lengths_Å": {"H112–N160": 1.02, "Hf158–N100": 2.06, "N100–H112": 3.21, "Hf158–N160": 2.48}, "height_of_its_Hf_above_the_undisturbed_layer's_highest_heavy_atom_Å": 1.2, "bonded_neighbours_Å": {"N100": "H111 1.01, C101 1.45, Hf158 2.06", "H112": "N160 1.02", "Hf158": "N178 2.05, N169 2.06, N100 2.06, N187 2.08, N160 2.48", "N160": "H112 1.02, C161 1.47, C159 1.47, Hf158 2.48"}, "bader_charges_e": {"N100": -1.3, "H112": 0.37, "Hf158": 2.45, "N160": -1.09}, "gap_eV": {"r²SCAN+rVV10": 2.65, "HSE06-D3(BJ)": 3.49}, "dipole_e_Å": -0.27}, {"state": "the surface without what leaves", "energy_eV": -0.24, "lengths_Å": {"Hf158–N100": 2.03}, "height_of_its_Hf_above_the_undisturbed_layer's_highest_heavy_atom_Å": 0.7, "bonded_neighbours_Å": {"N100": "H111 1.01, C101 1.45, Hf158 2.03", "Hf158": "N169 2.03, N100 2.03, N178 2.03, N187 2.04"}, "bader_charges_e": {"N100": -1.3, "Hf158": 2.41}, "gap_eV": {"r²SCAN+rVV10": 3.0, "HSE06-D3(BJ)": 3.87}, "dipole_e_Å": -0.3}], "positions_Å": {"the reaction's top": "N100 9.84 4.94 19.14; C101 9.49 3.53 19.02; H111 9.85 5.38 18.22; H112 9.10 5.53 20.03; Hf158 11.24 5.65 20.81; C159 8.61 7.42 21.20; N160 9.00 6.02 21.22; C161 8.12 5.22 22.06; H162 9.27 7.98 20.52; H163 7.58 7.55 20.83; H164 8.67 7.89 22.19; H165 8.17 5.51 23.12; H166 8.40 4.17 21.99; H167 7.07 5.31 21.75; C168 12.54 8.46 20.32; N169 12.20 7.14 19.84; C170 12.79 6.87 18.54; H171 12.17 9.24 19.63; H172 12.10 8.63 21.30; H173 13.63 8.59 20.40; H174 12.48 5.90 18.15; H175 13.89 6.88 18.59; H176 12.50 7.63 17.80; C177 10.77 6.73 23.88; N178 11.55 6.28 22.75; C179 12.96 6.28 23.11; H180 9.71 6.73 23.64; H181 11.05 7.76 24.18; H182 10.92 6.09 24.76; H183 13.59 5.97 22.27; H184 13.30 7.29 23.41; H185 13.18 5.60 23.95; C186 11.95 2.87 21.65; N187 12.40 3.97 20.82; C188 13.66 3.68 20.18; H189 11.02 3.13 22.16; H190 11.76 1.96 21.07; H191 12.68 2.62 22.43; H192 13.98 4.53 19.56; H193 14.46 3.49 20.92; H194 13.61 2.78 19.54"}}], "rates": {"celsius": [150, 250, 350], "gas_pressure_Pa": 10, "log10_collisions_with_a_site_per_second": [4.1, 4.1, 4.0], "the_whole_molecule": {"vibrations": "estimated", "entropy_of_adsorption_J_per_mol_K_at_250_C_and_1_bar": -215, "desorption": {"log10_prefactor_per_second_at_250_C": 19.1, "arrhenius_activation_energy_eV_at_250_C": {"r²SCAN+rVV10": 0.63, "optB88-vdW": 0.85, "ωB97M-V": 0.75}, "log10_rate_constant_per_second": {"r²SCAN+rVV10": [11.5, 13.0, "at once"], "rev-vdW-DF2": ["at once", "at once", "at once"], "optB88-vdW": [8.9, 10.9, 12.2], "HSE06-D3(BJ)": [11.8, "at once", "at once"], "ωB97M-V": [10.2, 11.9, 13.0]}}, "log10_share_of_sites_taken_if_it_did_not_react": {"r²SCAN+rVV10": [-7.4, -8.9, -9.9], "rev-vdW-DF2": [-9.2, -10.4, -11.1], "optB88-vdW": [-4.8, -6.8, -8.1], "HSE06-D3(BJ)": [-7.7, -9.1, -10.1], "ωB97M-V": [-6.0, -7.8, -9.0], "spread": [4.4, 3.6, 3.0]}}, "reactions": [{"equation": "O–H* + Hf(NMe₂)₄ → O–Hf(NMe₂)₃* + HNMe₂"}, {"equation": "[C₇H₁₇NO₂Si]H* + Hf(NMe₂)₄ → [C₇H₁₇NO₂Si]Hf(NMe₂)₃* + HNMe₂, where the inhibitor's group is in square brackets", "vibrations": "calculated and estimated", "over_its_transition_state_from_the_bound_molecule": {"log10_prefactor_per_second_at_250_C": 12.6, "arrhenius_activation_energy_eV_at_250_C": {"r²SCAN+rVV10": 0.38, "rev-vdW-DF2": 0.3, "optB88-vdW": 0.37, "HSE06-D3(BJ)": 0.33, "ωB97M-V": 0.53}, "log10_rate_constant_per_second": {"r²SCAN+rVV10": [8.2, 9.0, 9.6], "rev-vdW-DF2": [9.1, 9.8, 10.2], "optB88-vdW": [8.2, 9.1, 9.6], "HSE06-D3(BJ)": [8.8, 9.5, 10.0], "ωB97M-V": [6.4, 7.6, 8.4], "spread": [2.7, 2.2, 1.8]}}, "log10_reverse_rate_constant_per_second": {"r²SCAN+rVV10": [6.0, 7.6, 8.8], "rev-vdW-DF2": [6.9, 8.4, 9.4], "optB88-vdW": [6.3, 7.9, 8.9], "HSE06-D3(BJ)": [6.4, 7.9, 9.0], "ωB97M-V": [4.3, 6.2, 7.6], "spread": [2.6, 2.2, 1.8]}, "desorption_of_its_by_product": {"log10_prefactor_per_second_at_250_C": 18.4, "arrhenius_activation_energy_eV_at_250_C": {"r²SCAN+rVV10": 0.78, "rev-vdW-DF2": 0.67, "optB88-vdW": 0.77, "HSE06-D3(BJ)": 0.65, "ωB97M-V": 0.81}, "log10_rate_constant_per_second": {"r²SCAN+rVV10": [9.1, 10.9, 12.1], "rev-vdW-DF2": [10.4, 12.0, 13.0], "optB88-vdW": [9.2, 11.0, 12.1], "HSE06-D3(BJ)": [10.6, 12.1, 13.1], "ωB97M-V": [8.7, 10.6, 11.8], "spread": [1.9, 1.5, 1.3]}}, "log10_chance_that_a_colliding_molecule_reacts_before_it_leaves": {"r²SCAN+rVV10": [-3.4, -4.0, -4.4], "rev-vdW-DF2": [-4.2, -4.7, -4.9], "optB88-vdW": [-0.8, -1.8, -2.5], "HSE06-D3(BJ)": [-3.0, -3.7, -4.1], "ωB97M-V": [-3.8, -4.3, -4.6], "spread": [3.4, 2.9, 2.4]}, "log10_rate_per_site_per_second_if_it_were_the_only_reaction": {"r²SCAN+rVV10": [0.8, 0.1, -0.3], "rev-vdW-DF2": [-0.1, -0.6, -0.9], "optB88-vdW": [3.4, 2.3, 1.5], "HSE06-D3(BJ)": [1.1, 0.4, -0.1], "ωB97M-V": [0.4, -0.2, -0.6], "spread": [3.5, 2.9, 2.4]}}]}}, "on_the_layer_with_one_molecule_missing": {"the_layer_alone": {"room_above_the_roomiest_site_Å": 5.2, "gap_eV": {"r²SCAN+rVV10": 5.17, "HSE06-D3(BJ)": 6.21}, "band_edges_from_the_vacuum_eV": {"r²SCAN+rVV10": {"highest_filled": -6.5, "lowest_empty": -1.33}, "HSE06-D3(BJ)": {"highest_filled": -7.33, "lowest_empty": -1.12}}, "dipole_e_Å": -0.01}, "binding": {"notes_on_the_results": {"doubts": ["No sound bound state of the whole precursor was found, but a pose reacted as DFT relaxed it."]}}, "reactions": [{"sort": "exchange of its NMe₂ with the face's O–H", "equation": "O–H* + Hf(NMe₂)₄ → O–Hf(NMe₂)₃* + HNMe₂"}, {"sort": "an attack at the inhibitor's own N–H", "equation": "[C₇H₁₇NO₂Si]H* + Hf(NMe₂)₄ → [C₇H₁₇NO₂Si]Hf(NMe₂)₃* + HNMe₂, where the product has changes beyond this equation (with all the products on the surface, 1 more N–H bond formed with the surface's H)", "outcome": "DFT converged a saddle, which in the learned potential leads from the whole precursor to the products. On the way in between the inhibitors, the potential found no hump that lay above both its own top of the reaction and a level 1.1 eV under the gas.", "values": [{"quantity": "energy of the saddle, from the layer and the gas apart", "eV": {"r²SCAN+rVV10": -0.36, "HSE06-D3(BJ)": -0.28, "optB88-vdW": -0.49, "rev-vdW-DF2": -0.11, "ωB97M-V": -0.33}, "agreement": "The slab's 5 methods with dispersion agree on the sign, and span 0.38 eV, or 106% of r²SCAN+rVV10's value."}, {"quantity": "reaction energy with all the products on the surface, from the layer and the gas apart", "eV": {"r²SCAN+rVV10": -0.96, "HSE06-D3(BJ)": -0.87, "optB88-vdW": -1.14, "rev-vdW-DF2": -0.7, "ωB97M-V": -1.11}, "agreement": "The slab's 5 methods with dispersion agree on the sign, and span 0.44 eV, or 46% of r²SCAN+rVV10's value."}, {"quantity": "reaction energy with its last product in the gas, from the layer and the gas apart", "eV": {"r²SCAN+rVV10": -0.23, "HSE06-D3(BJ)": -0.25, "optB88-vdW": -0.33, "rev-vdW-DF2": -0.04, "ωB97M-V": -0.3}, "agreement": "The slab's 5 methods with dispersion agree on the sign, and span 0.29 eV, or 126% of r²SCAN+rVV10's value."}], "states": [{"state": "the reaction's top", "energy_eV": -0.36, "lengths_Å": {"H112–N132": 1.3, "Hf130–N101": 2.28, "N101–H112": 1.32, "Hf130–N132": 2.23}, "height_of_its_Hf_above_the_undisturbed_layer's_highest_heavy_atom_Å": -1.1, "bonded_neighbours_Å": {"N101": "H113 1.02, H112 1.32, C102 1.47, Hf130 2.28", "H112": "N132 1.30, N101 1.32, Hf130 2.25", "Hf130": "N159 2.03, N150 2.05, N141 2.14, N132 2.23, N101 2.28, H112 2.25, C151 2.86", "N132": "H112 1.30, C133 1.45, C131 1.46, Hf130 2.23"}, "bader_charges_e": {"N101": -1.29, "H112": 0.47, "Hf130": 2.47, "N132": -1.23}, "gap_eV": {"r²SCAN+rVV10": 3.19, "HSE06-D3(BJ)": 4.05}, "dipole_e_Å": -0.16}, {"state": "the products on the surface", "energy_eV": -0.96, "lengths_Å": {"H112–N132": 1.02, "Hf130–N101": 2.07, "N101–H112": 2.41, "Hf130–N132": 2.31}, "height_of_its_Hf_above_the_undisturbed_layer's_highest_heavy_atom_Å": -1.2, "other_changes_among_the_surface's_own_bonds": "O92–H93 parted", "bonded_neighbours_Å": {"N101": "H113 1.02, C102 1.46, Hf130 2.07", "H112": "N132 1.02", "Hf130": "N159 2.02, N101 2.07, N150 2.10, N141 2.25, N132 2.31, C151 2.84", "N132": "H112 1.02, C133 1.47, C131 1.48, Hf130 2.31"}, "bader_charges_e": {"N101": -1.33, "H112": 0.4, "Hf130": 2.46, "N132": -1.12}, "gap_eV": {"r²SCAN+rVV10": 3.63, "HSE06-D3(BJ)": 4.47}, "dipole_e_Å": 0.32}, {"state": "the surface without what leaves", "energy_eV": -0.23, "lengths_Å": {"Hf130–N101": 2.02}, "height_of_its_Hf_above_the_undisturbed_layer's_highest_heavy_atom_Å": -1.5, "bonded_neighbours_Å": {"N101": "H113 1.02, C102 1.45, Hf130 2.02", "Hf130": "N150 2.02, N101 2.02, N159 2.03, N141 2.09"}, "bader_charges_e": {"N101": -1.32, "Hf130": 2.41}, "gap_eV": {"r²SCAN+rVV10": 3.39, "HSE06-D3(BJ)": 4.24}, "dipole_e_Å": -0.12}], "notes_on_the_results": {"doubts": ["Bonds that the equation doesn't show have changed in the products on the surface (H93–N141 formed), and its energy includes that."]}}, {"sort": "the reaction of a pose as DFT relaxed it", "equation": "Hf(NMe₂)₄ → its products* (H–N formed)", "outcome": "A pose that the learned potential had reached from the gas, with springs keeping the precursor whole, reacted as DFT relaxed it. No barrier before that pose was searched for.", "values": [{"quantity": "reaction energy with all the products on the surface, from the layer and the gas apart", "eV": {"r²SCAN+rVV10": -2.41, "HSE06-D3(BJ)": -2.34, "optB88-vdW": -2.58, "rev-vdW-DF2": -2.09, "ωB97M-V": -2.55}, "agreement": "The slab's 5 methods with dispersion agree on the sign, and span 0.49 eV, or 20% of r²SCAN+rVV10's value."}], "states": [{"state": "the products on the surface", "energy_eV": -2.41, "height_of_its_Hf_above_the_undisturbed_layer's_highest_heavy_atom_Å": -1.7, "other_changes_among_the_surface's_own_bonds": "O92–H93 parted", "bonded_neighbours_Å": {"Hf130": "N141 2.00, N132 2.05, N159 2.08, N150 2.39, O92 2.12"}, "bader_charges_e": {"Hf130": 2.48}, "gap_eV": {"r²SCAN+rVV10": 3.29, "HSE06-D3(BJ)": 4.16}, "dipole_e_Å": -0.06}]}], "rates": {"celsius": [150, 250, 350], "gas_pressure_Pa": 10, "log10_collisions_with_a_site_per_second": [4.1, 4.1, 4.0], "reactions": [{"equation": "O–H* + Hf(NMe₂)₄ → O–Hf(NMe₂)₃* + HNMe₂"}, {"equation": "[C₇H₁₇NO₂Si]H* + Hf(NMe₂)₄ → [C₇H₁₇NO₂Si]Hf(NMe₂)₃* + HNMe₂, where the inhibitor's group is in square brackets, and the product has changes beyond this equation (with all the products on the surface, 1 more N–H bond formed with the surface's H)", "vibrations": "estimated", "log10_rate_per_site_per_second_if_it_were_the_only_reaction": {"r²SCAN+rVV10": [-1.0, -1.8, -2.3], "rev-vdW-DF2": [-4.0, -4.2, -4.3], "optB88-vdW": [0.5, -0.6, -1.2], "HSE06-D3(BJ)": [-2.0, -2.6, -2.9], "ωB97M-V": [-1.4, -2.1, -2.5], "spread": [4.5, 3.6, 3.1]}}, {"equation": "Hf(NMe₂)₄ → its products* (H–N formed)", "note": "No barrier was found on the path to its product. By r²SCAN+rVV10 at 250 °C its product mostly falls back, so its rate rests on the assumed further step, and would be higher if that is quicker.", "vibrations": "estimated", "log10_rate_per_site_per_second_if_it_were_the_only_reaction": {"r²SCAN+rVV10": [4.1, 3.4, 0.0], "rev-vdW-DF2": [4.1, 0.4, -2.6], "optB88-vdW": [4.1, 4.1, 1.4], "HSE06-D3(BJ)": [4.1, 2.8, -0.5], "ωB97M-V": [4.1, 4.0, 1.2], "spread": [0.0, 3.7, 4.0]}}]}}, "run_times": ["annealing of the layer with the learned potential PET-MAD and D3(BJ), 2 runs (129 to 157 atoms): 355 to 602 s each on 16 vCPUs (AMD EPYC, Intel Xeon).", "search for the precursor's poses on the layer with the learned potential PET-MAD and D3(BJ), 2 runs (166 to 194 atoms): 1,115 to 1,134 s each on 16 vCPUs (AMD EPYC, Intel Xeon).", "search for the precursor's reaction in the layer with the learned potential PET-MAD and D3(BJ), 4 runs (166 to 194 atoms): 2,884 to 4,336 s each on 16 vCPUs (AMD EPYC, Intel Xeon).", "r²SCAN+rVV10 relaxation of a molecule in the DFT code, with the learned potential PET-MAD choosing the steps (37 atoms): 101 s on 16 vCPUs (AMD EPYC).", "r²SCAN+rVV10 single point of a molecule in the DFT code, with a search for lower electronic states (37 atoms): 54 s on 16 vCPUs (AMD EPYC).", "r²SCAN+rVV10 relaxation, with the learned potential PET-MAD choosing the steps, 20 runs (129 to 194 atoms): 21 to 204 s each on 16 vCPUs (AMD EPYC, Intel Xeon).", "anneals by molecular dynamics, and relaxations with a learned potential, and not DFT, 5 runs (166 to 194 atoms): 149 to 227 s each on one shared H100.", "r²SCAN+rVV10 single point, with a search for lower electronic states, 16 runs (129 to 194 atoms): 61 to 348 s each on 16 vCPUs (AMD EPYC, Intel Xeon).", "r²SCAN+rVV10 search for a saddle in the DFT code, with the learned potential PET-MAD choosing the steps, 6 runs (166 to 194 atoms): 152 to 685 s each on 16 vCPUs (AMD EPYC, Intel Xeon).", "r²SCAN+rVV10 relaxation of a molecule in the DFT code, with the learned potential PET-MAD choosing the steps (10 atoms): 20 s on 8 vCPUs (AMD EPYC).", "r²SCAN+rVV10 single point of a molecule in the DFT code, with a search for lower electronic states (10 atoms): 21 s on 8 vCPUs (AMD EPYC).", "rev-vdW-DF2 single point, with a search for lower electronic states, 2 runs (129 to 157 atoms): 63 to 84 s each on 16 vCPUs (Intel Xeon).", "optB88-vdW single point, with a search for lower electronic states, 2 runs (129 to 157 atoms): 40 to 47 s each on 16 vCPUs (AMD EPYC).", "HSE06-D3(BJ) single point, with a search for lower electronic states, 2 runs (129 to 157 atoms): 195 to 228 s each on 16 vCPUs (AMD EPYC).", "ωB97M-V single point, with a search for lower electronic states, 2 runs (129 to 157 atoms): 555 to 2,582 s each on 16 vCPUs (AMD EPYC, Intel Xeon).", "rev-vdW-DF2 single point of a molecule in the DFT code, with a search for lower electronic states (37 atoms): 31 s on 16 vCPUs (AMD EPYC).", "optB88-vdW single point of a molecule in the DFT code, with a search for lower electronic states (37 atoms): 23 s on 16 vCPUs (AMD EPYC).", "HSE06-D3(BJ) single point of a molecule in the DFT code, with a search for lower electronic states (37 atoms): 22 s on one H200.", "ωB97M-V single point of a molecule in the DFT code, with a search for lower electronic states (37 atoms): 55 s on one H200.", "rev-vdW-DF2 single point of a molecule in the DFT code, with a search for lower electronic states (10 atoms): 14 s on 8 vCPUs (AMD EPYC).", "optB88-vdW single point of a molecule in the DFT code, with a search for lower electronic states (10 atoms): 15 s on 8 vCPUs (AMD EPYC).", "HSE06-D3(BJ) single point of a molecule in the DFT code, with a search for lower electronic states (10 atoms): 18 s on 8 vCPUs (AMD EPYC).", "ωB97M-V single point of a molecule in the DFT code, with a search for lower electronic states (10 atoms): 42 s on 8 vCPUs (AMD EPYC).", "rev-vdW-DF2 single points on 7 structures in the DFT code, with a search for lower electronic states, 2 runs (166 to 194 atoms): 448 to 449 s each on 16 vCPUs (AMD EPYC).", "optB88-vdW single points on 7 structures in the DFT code, with a search for lower electronic states, 2 runs (166 to 194 atoms): 452 to 478 s each on 16 vCPUs (AMD EPYC).", "HSE06-D3(BJ) single points on 7 structures in the DFT code, with a search for lower electronic states, 2 runs (166 to 194 atoms): 1,828 to 2,093 s each on 16 vCPUs (AMD EPYC).", "a run of the DFT code that needed more memory, 2 runs (156 to 194 atoms): 1,552 to 9,026 s each on 16 vCPUs (AMD EPYC, Intel Xeon).", "ωB97M-V single points on 7 structures in the DFT code, with a search for lower electronic states, 2 runs (166 to 194 atoms): 4,185 to 4,590 s each on 32 vCPUs (AMD EPYC).", "r²SCAN+rVV10 force constants by finite differences in the DFT code, 5 runs (37 to 194 atoms): 426 to 4,592 s each on 16 vCPUs (AMD EPYC, Intel Xeon)."]}